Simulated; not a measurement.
{"material": "amorphous SiO₂/largely crystalline HfO₂ with an oxide layer of 75% Al and 25% Te", "family": "dipole layers between amorphous silica and largely crystalline hafnia", "design": {"dopant": "Al", "codopant": "Te", "share": 25}, "added_cations_1e14_per_cm2": {"Al": 5.44, "Te": 1.81}, "method": "Learned potentials made this structure. NEP89 quenched the two films, and PET-MAD relaxed them, and then, with every mass set to 25 u, melted the middle of the stack at 5000 K, held it at 3200 K for 4.5 ps, cooled it to 1400 K in 9 ps and then to 100 K, and relaxed it. r²SCAN at 500 eV (PAW, Γ point, dipole correction) then relaxed it for up to 12 steps, towards 0.12 eV/Å. Atoms tagged 0 stayed where the potentials put them, and those tagged 2 moved as one body. The undoped stacks' and crystalline oxides' values were calculated beforehand in the DFT code, with the same PAW files. A threshold shift is the vacuum step of a blank, which is the same stack with a layer of HfO₂, less this stack's.", "check_against_measurements": "This method missed its check: for six elements, differences between mean shifts were 0.32 V off, where 0.25 was allowed and predicting no change gives 0.44. That supports a large change's direction, and not its size. The other quantities are unchecked. Measured with Al alone, in other stacks: +40 mV for each 10¹⁴/cm² (Suarez-Segovia et al., IEEE Electron Device Letters), and +0.12 V for 0.56 nm of its oxide (Zheng et al., IEEE Transactions on Electron Devices, 2022). No measured shift was compared for Te.", "limits": "There is no silicon channel, gate metal or fixed charge, and the layer was put at the interface by hand. The potentials have no explicit long-range electrostatics. PET-MAD's energies favour large dipoles more than r²SCAN's do, so it probably exaggerates differences between layers. The slab's free faces can set its gap. The melt's height is fixed by an assumed volume for each oxide, which the added thickness mostly repeats.", "note": "This is one small glass. Its step scatters from glass to glass by 0.6 to 1.2 V, depending on the layer, so only the mean of many is a prediction. A state's shares are as the DFT code divides it among the atoms, and another division would give other shares.", "zero_of_the_shifts": "The blank only adds HfO₂ to HfO₂, which should shift nothing, yet its vacuum step lies 0.26 ± 0.05 V from that of the stack with no layer, for an unknown cause. So the zero of these shifts is unsure by about that much, and those from the blank were mostly more negative than the measured ones. This layer's mean shift is negative from the blank and positive from the stack with no layer, so the calculation doesn't show which way it moves a threshold.", "threshold_shift_of_all_cells_V": {"mean": -0.056, "standard_error": 0.079, "cells": 127, "mean_from_the_stack_with_no_layer": 0.21}, "r2SCAN": {"vacuum_step_hafnia_less_silica_eV": -0.718, "slab_gap_eV": 4.195, "highest_filled_state_shares": {"O": 0.94, "Si": 0.0, "Hf": 0.03, "Al": 0.02, "Te": 0.0}, "lowest_empty_state_shares": {"O": 0.39, "Si": 0.0, "Hf": 0.59, "Al": 0.0, "Te": 0.02}, "threshold_shift_V": -0.866, "largest_force_left_eV_per_angstrom": 0.189, "dopants": {"Al": {"effective_coordination_number": 4.36, "oxygen_bond_angstrom": 1.822, "share_of_its_oxygens_on_Si": 0.09, "share_of_its_oxygens_on_Hf": 0.77}, "Te": {"effective_coordination_number": 3.58, "oxygen_bond_angstrom": 1.941, "share_of_its_oxygens_on_Si": 0.12, "share_of_its_oxygens_on_Hf": 0.62}}, "Si_O_Si_bridges": 46, "oxygens_on_one_Si": 4, "O_O_bonds": 0}, "structure_from_the_learned_potentials": {"cell_angstrom": [10.5, 10.5, 29.0], "elements": "O O Si O O O O Si O O O Si O O O Si O Si Si O O O O O O O Si O Si Si O O O Si O O Si O Si O Si O O O O Si O O Si O Si O O O O Si O O Si O O Si Si O O Si Si O Si Si O O O Hf O Hf O Hf Hf Hf Hf Hf O O O O O Hf O O O O O O O Hf O Hf O Hf O Hf O O Hf O Hf O Hf O O O Hf O O O O Hf O O O O O Hf O Hf Hf O O O Hf O Hf O O O O Hf O Hf O O O O Al O Al O Al O O Te Al O Al O O O O Te O Al O O O", "tags": "011101100111100111110100110110010101000001100110000011000111101100001101111222121222221211121211222122211122121111222122121211211211111122222121111111111111111111111", "positions_angstrom": [[8.967, 6.445, 8.289], [9.368, 7.574, 14.776], [0.798, 2.918, 13.386], [4.86, 6.754, 9.877], [9.405, 0.626, 8.175], [8.243, 5.695, 12.512], [9.452, 4.959, 10.443], [9.169, 3.607, 6.42], [5.308, 5.463, 5.462], [7.072, 1.304, 12.947], [7.861, 8.334, 12.815], [7.465, 7.024, 11.959], [3.65, 7.947, 11.862], [7.286, 8.563, 8.053], [1.901, 3.538, 7.702], [0.653, 0.02, 12.112], [8.461, 0.508, 10.711], [2.058, 4.395, 9.044], [9.577, 10.464, 9.656], [2.903, 9.489, 9.841], [4.008, 9.13, 7.542], [3.684, 4.621, 9.125], [6.119, 5.39, 7.894], [0.86, 5.498, 8.963], [4.648, 10.496, 11.51], [8.757, 10.064, 14.794], [3.455, 10.267, 8.538], [8.357, 3.067, 11.644], [3.364, 9.47, 11.396], [6.698, 5.622, 6.342], [3.082, 10.198, 5.38], [0.443, 0.192, 10.496], [2.336, 0.606, 7.714], [9.059, 8.812, 13.797], [7.866, 4.524, 5.995], [10.251, 9.362, 12.794], [9.377, 0.523, 6.548], [7.292, 7.122, 5.987], [1.704, 3.716, 6.1], [3.676, 7.601, 5.246], [1.979, 0.696, 6.119], [0.39, 1.485, 12.752], [5.907, 6.686, 12.22], [3.804, 6.419, 7.426], [4.608, 0.813, 9.06], [3.03, 3.753, 11.599], [6.365, 1.906, 10.486], [8.884, 2.026, 6.096], [8.414, 7.812, 8.964], [9.402, 3.874, 8.006], [4.685, 5.792, 8.617], [0.396, 0.261, 5.971], [1.83, 3.707, 10.494], [2.335, 3.342, 13.004], [2.661, 4.949, 5.537], [9.754, 5.168, 8.91], [0.123, 4.007, 5.738], [10.326, 4.122, 12.899], [7.613, 1.665, 11.477], [3.717, 5.226, 11.786], [7.731, 7.331, 10.38], [7.172, 8.71, 6.419], [9.086, 4.459, 11.912], [4.027, 2.545, 11.191], [8.358, 9.813, 6.05], [4.127, 9.036, 5.925], [3.829, 6.07, 5.844], [2.122, 2.226, 5.543], [4.505, 6.623, 11.464], [4.887, 1.325, 10.559], [5.762, 9.239, 5.753], [9.555, 8.867, 9.354], [1.266, 0.178, 15.755], [7.207, 3.185, 18.259], [0.78, 2.78, 14.994], [3.899, 9.391, 22.219], [0.398, 5.51, 23.699], [2.146, 1.555, 23.322], [9.857, 0.046, 16.312], [7.394, 4.147, 22.229], [5.703, 5.823, 19.438], [2.147, 6.807, 23.327], [9.137, 5.557, 21.747], [7.399, 7.955, 23.754], [9.135, 0.306, 21.736], [0.397, 7.953, 23.749], [7.598, 1.655, 19.623], [0.397, 4.144, 22.224], [6.026, 9.804, 18.032], [5.599, 1.799, 18.026], [7.503, 6.838, 19.839], [5.65, 8.277, 21.938], [6.021, 7.227, 17.838], [2.146, 5.556, 21.743], [7.337, 9.624, 20.155], [2.331, 0.042, 19.567], [7.394, 2.702, 23.751], [7.396, 9.393, 22.219], [9.143, 3.031, 21.935], [9.258, 5.588, 19.624], [9.146, 8.277, 21.935], [0.396, 9.392, 22.22], [7.391, 0.26, 23.693], [3.378, 1.722, 19.668], [7.475, 8.4, 18.539], [0.28, 8.74, 16.98], [9.142, 1.556, 23.321], [5.645, 3.03, 21.937], [2.051, 3.194, 19.238], [5.648, 5.559, 21.745], [7.214, 4.326, 20.005], [2.055, 8.22, 18.652], [2.418, 8.665, 16.709], [0.689, 1.543, 19.472], [3.898, 0.257, 23.692], [2.148, 3.027, 21.932], [0.397, 2.7, 23.744], [9.37, 0.701, 19.654], [5.644, 0.307, 21.733], [3.897, 7.952, 23.749], [3.597, 4.471, 20.001], [2.147, 8.277, 21.935], [5.947, 6.205, 15.316], [5.648, 6.806, 23.332], [5.836, 4.583, 17.7], [4.848, 0.367, 16.679], [5.645, 1.553, 23.322], [1.367, 7.031, 15.72], [9.12, 4.088, 18.315], [0.389, 0.26, 23.692], [5.728, 0.492, 19.644], [10.458, 5.135, 16.216], [2.388, 6.331, 19.821], [0.294, 9.588, 20.008], [4.07, 9.744, 20.15], [0.49, 4.291, 20.171], [7.394, 5.51, 23.709], [9.146, 6.807, 23.331], [3.894, 2.699, 23.751], [3.897, 4.144, 22.226], [2.144, 0.304, 21.739], [2.997, 10.443, 17.634], [3.897, 5.509, 23.701], [8.942, 9.915, 18.125], [0.188, 8.253, 18.754], [6.194, 0.798, 15.292], [6.322, 4.622, 15.827], [9.486, 1.853, 17.044], [2.004, 1.787, 15.909], [2.204, 10.095, 12.325], [5.634, 3.534, 14.602], [5.386, 1.805, 13.933], [9.566, 3.609, 16.62], [9.227, 7.131, 17.919], [10.095, 6.997, 16.213], [3.483, 6.72, 16.773], [4.189, 7.003, 19.876], [7.816, 3.761, 16.227], [1.969, 2.86, 17.301], [2.088, 5.308, 16.26], [4.385, 8.92, 15.974], [5.103, 7.284, 16.32], [0.301, 6.896, 19.903], [3.687, 1.553, 15.451], [1.85, 5.276, 18.149]]}, "structure_after_r2SCAN": {"cell_angstrom": [10.5, 10.5, 29.0], "elements": "O O Si O O O O Si O O O Si O O O Si O Si Si O O O O O O O Si O Si Si O O O Si O O Si O Si O Si O O O O Si O O Si O Si O O O O Si O O Si O O Si Si O O Si Si O Si Si O O O Hf O Hf O Hf Hf Hf Hf Hf O O O O O Hf O O O O O O O Hf O Hf O Hf O Hf O O Hf O Hf O Hf O O O Hf O O O O Hf O O O O O Hf O Hf Hf O O O Hf O Hf O O O O Hf O Hf O O O O Al O Al O Al O O Te Al O Al O O O O Te O Al O O O", "tags": "011101100111100111110100110110010101000001100110000011000111101100001101111222121222221211121211222122211122121111222122121211211211111122222121111111111111111111111", "positions_angstrom": [[8.967, 6.445, 8.289], [9.995, 7.266, 14.578], [0.764, 2.858, 13.41], [4.871, 6.731, 9.891], [9.405, 0.626, 8.175], [8.031, 5.407, 12.396], [9.536, 5.062, 10.47], [9.169, 3.607, 6.42], [5.308, 5.463, 5.462], [7.436, 1.404, 12.94], [8.055, 8.036, 12.957], [7.479, 6.896, 11.972], [3.594, 7.903, 11.845], [7.286, 8.563, 8.053], [1.901, 3.538, 7.702], [0.668, -0.01, 12.09], [8.388, 0.335, 10.622], [2.053, 4.398, 9.043], [9.591, 10.412, 9.622], [2.895, 9.478, 9.83], [4.008, 9.13, 7.542], [3.678, 4.626, 9.124], [6.119, 5.39, 7.894], [0.86, 5.498, 8.963], [4.662, 10.437, 11.5], [9.051, 9.624, 14.986], [3.455, 10.267, 8.538], [8.586, 2.929, 11.228], [3.363, 9.438, 11.383], [6.698, 5.622, 6.342], [3.082, 10.198, 5.38], [0.428, 0.211, 10.483], [2.336, 0.606, 7.714], [9.341, 8.519, 13.815], [7.866, 4.524, 5.995], [10.293, 9.295, 12.713], [9.377, 0.523, 6.548], [7.292, 7.122, 5.987], [1.704, 3.716, 6.1], [3.676, 7.601, 5.246], [1.979, 0.696, 6.119], [0.378, 1.424, 12.779], [5.882, 6.763, 12.249], [3.804, 6.419, 7.426], [4.608, 0.813, 9.06], [3.013, 3.72, 11.607], [6.346, 1.882, 10.597], [8.884, 2.026, 6.096], [8.414, 7.812, 8.964], [9.402, 3.874, 8.006], [4.685, 5.792, 8.617], [0.396, 0.261, 5.971], [1.824, 3.711, 10.494], [2.286, 3.324, 13.007], [2.661, 4.949, 5.537], [9.754, 5.168, 8.91], [0.123, 4.007, 5.738], [10.226, 4.002, 12.926], [7.72, 1.599, 11.382], [3.744, 5.181, 11.815], [7.759, 7.343, 10.413], [7.172, 8.71, 6.419], [9.088, 4.332, 11.813], [3.973, 2.492, 11.188], [8.358, 9.813, 6.05], [4.127, 9.036, 5.925], [3.829, 6.07, 5.844], [2.122, 2.226, 5.543], [4.498, 6.602, 11.473], [4.874, 1.289, 10.584], [5.762, 9.239, 5.753], [9.611, 8.826, 9.287], [1.589, 0.154, 15.479], [7.992, 2.93, 18.167], [0.858, 2.671, 15.025], [4.623, 9.2, 22.107], [1.121, 5.319, 23.587], [2.87, 1.364, 23.21], [10.354, -0.217, 16.272], [8.118, 3.956, 22.117], [6.348, 5.572, 19.374], [2.871, 6.616, 23.215], [9.861, 5.367, 21.635], [8.123, 7.764, 23.642], [9.859, 0.116, 21.624], [1.121, 7.762, 23.637], [8.297, 1.438, 19.596], [1.12, 3.953, 22.112], [6.752, 9.622, 17.865], [6.313, 1.582, 17.934], [8.175, 6.619, 19.742], [6.374, 8.086, 21.826], [6.593, 7.012, 17.815], [2.87, 5.366, 21.631], [8.007, 9.375, 20.038], [3.024, -0.119, 19.447], [8.118, 2.511, 23.639], [8.12, 9.202, 22.107], [9.867, 2.84, 21.823], [9.924, 5.404, 19.497], [9.87, 8.086, 21.823], [1.119, 9.201, 22.108], [8.115, 0.069, 23.581], [4.012, 1.57, 19.389], [8.122, 8.134, 18.432], [0.965, 8.533, 16.777], [9.866, 1.366, 23.209], [6.369, 2.84, 21.825], [2.692, 3.039, 19.092], [6.372, 5.368, 21.633], [7.956, 4.111, 19.91], [2.709, 7.93, 18.492], [3.112, 8.329, 16.595], [1.378, 1.413, 19.462], [4.622, 0.066, 23.58], [2.872, 2.837, 21.82], [1.121, 2.51, 23.632], [10.096, 0.536, 19.53], [6.368, 0.117, 21.621], [4.621, 7.761, 23.637], [4.313, 4.259, 19.89], [2.871, 8.087, 21.823], [6.824, 6.073, 15.301], [6.372, 6.615, 23.22], [6.625, 4.362, 17.628], [5.4, 0.196, 16.653], [6.368, 1.362, 23.21], [2.04, 6.813, 15.53], [9.885, 3.876, 18.223], [1.112, 0.069, 23.58], [6.505, 0.264, 19.531], [11.177, 4.983, 16.196], [3.035, 6.136, 19.713], [1.072, 9.428, 19.898], [4.768, 9.6, 20.002], [1.249, 4.184, 20.054], [8.117, 5.32, 23.597], [9.869, 6.617, 23.219], [4.617, 2.509, 23.639], [4.621, 3.953, 22.114], [2.868, 0.114, 21.627], [3.484, 10.221, 17.428], [4.62, 5.319, 23.589], [9.766, 9.527, 18.165], [0.792, 8.132, 18.601], [6.555, 0.645, 15.136], [7.111, 4.463, 15.818], [9.933, 1.519, 17.25], [2.407, 1.642, 15.79], [2.222, 10.096, 12.302], [6.167, 3.435, 14.718], [5.747, 1.813, 13.938], [10.367, 3.318, 16.54], [9.847, 6.913, 17.732], [10.746, 6.798, 16.063], [4.177, 6.464, 16.53], [4.836, 6.784, 19.819], [8.59, 3.522, 16.125], [2.182, 2.699, 17.161], [2.721, 5.087, 16.099], [5.064, 8.72, 15.94], [5.816, 7.08, 16.229], [0.928, 6.749, 19.735], [4.131, 1.493, 15.445], [2.688, 5.04, 17.998]]}, "run_times": ["melt and quench of 2 cells with the learned potential PET-MAD, 64 runs (165 atoms): 1,908 to 4,987 s each on 4 vCPUs (AMD EPYC, Intel Xeon).", "r²SCAN relaxation, 128 runs (165 atoms): 108 to 736 s each on 16 vCPUs (AMD EPYC, Intel Xeon).", "HSE06 single point, 4 runs (165 atoms): 373 to 729 s each on 16 vCPUs (AMD EPYC, Intel Xeon)."]}